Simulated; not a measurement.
{"formula": "Ca2FeNbO6", "space_group": "P2_1/c", "property": "magnetic ordering temperature, exchange couplings and magnons", "method": {"name": "r²SCAN+U (U = 2.5 eV on Fe) fit to collinear orders' energies, with a classical Monte Carlo", "program": "The DFT code and UppASD 6.0.2", "known_error": "On oxides and fluorides with a U it was mostly too low, and came within a quarter of the measured ordering temperature for 7 of 9 in our first test but only 1 of 11 in a second, where it gave 0.1 to 2 times the measured one, and it was far too high for a ferromagnetic iodide."}, "notes": ["These values belong to the calculated collinear order, which may well not be the real one, and another order would have others.", "The couplings are from the energies of collinear orders, with the relaxed crystal held. 17 runs were made, in cells of up to 40 atoms. The k-meshes have 18 to 36 points.", "The model leaves out anisotropy, which can hold a collinear order against a small gain.", "The Curie–Weiss temperature is much rougher than an ordering temperature, and can have the wrong sign where couplings compete.", "A coupling's neighbours are the number of such pairs that an atom of its first site has, on average.", "With the same couplings, quantum spins S would have mean-field and Curie–Weiss temperatures (S + 1)/S times as large as these classical ones.", "With a U the couplings and magnons may still be too strong. Classical spins order too low, which can hide that in the temperature.", "The remaining notes are on the crystal's structure and ground state.", "In our tests on oxides, the gap in r²SCAN with a U missed measured ones by 0.5 eV on average, and was about as often too wide as too narrow.", "r²SCAN+U can choose the wrong magnetic order, or give one to a crystal that really has none."], "caution": "Some of these results are doubtful; see the notes after them.", "values": {"neel_temperature_K": null, "mean_field_temperature_K": null, "curie_weiss_temperature_K": -107, "model_keeps_the_order": false, "magnon_bandwidth_meV": null, "mean_spins_with_what_they_induce_μB": {"Fe": 5.0}, "chief_couplings": [{"pair": "Fe–Fe", "distance_Å": 5.43, "neighbours": 2, "spins": "opposed", "J_meV": -0.89}, {"pair": "Fe–Fe", "distance_Å": 5.49, "neighbours": 8, "spins": "half opposed", "J_meV": -1.1}, {"pair": "Fe–Fe", "distance_Å": 5.57, "neighbours": 2, "spins": "parallel", "J_meV": -1.1}, {"pair": "Fe–Fe", "distance_Å": 7.74, "neighbours": 2, "spins": "opposed", "J_meV": -2.45}, {"pair": "Fe–Fe", "distance_Å": 7.77, "neighbours": 2, "spins": "opposed", "J_meV": -5.0}]}, "structure": {"cell": {"a": 5.425, "b": 5.569, "c": 9.439, "beta": 124.91}, "sites": [["Ca", "4e", 0.237, 0.0495, 0.7486], ["Fe", "2a", 0, 0, 0], ["Nb", "2d", 0.5, 0, 0.5], ["O", "4e", 0.1605, 0.2025, 0.4544], ["O", "4e", 0.251, 0.7084, 0.4518], ["O", "4e", 0.3416, 0.0272, 0.2521]], "relaxed_in": "r²SCAN+U (U = 2.5 eV on Fe)", "starting_structure": "a calculated one from the Alexandria database"}, "ground_state": {"method": "r²SCAN+U", "program": "dft", "energy_above_hull_meV_per_atom": 0, "magnetic_order": "antiferromagnetic"}, "notes_on_the_results": {"notes": ["They are fitted to E = −Σ J e·e over pairs of unit vectors, so a positive J favours parallel spins. There are 6 couplings, out to 7.8 Å, which take in those of longer bonds. The fit misses the energies by 0.05 meV per spin, where those energies span 21 meV per spin.", "All of one atom's couplings add up to: Fe +15.0 meV. In such a sum each counts as positive where it favours this order. In the model, parallel spins lie 21 meV per spin above this order, with the structure held.", "Cooled in UppASD, the model ends in a spiral or canted state, 0.14 meV per spin below this order. That gain is 1.8% of the cooled state's energy. In that state the Fe–Fe pairs at 5.49 Å that are opposed in this order have a mean cosine of 0.00, and the Fe–Fe pairs at 5.57 Å that are parallel in this order have a mean cosine of −1.00.", "In a classical Monte Carlo (UppASD) the cooled state orders at 32 K, against 59 K in mean field. Since that state isn't the collinear order that was calculated, neither of its temperatures is given as a value."]}, "run_times": {"this_property": ["r²SCAN+U single point, 16 runs (spin-polarised): from 9 s to 37 s (both of those: 40 atoms, 24 k-points) on 16 vCPUs (AMD EPYC), summing to 5.4 min.", "r²SCAN+U single point (20 atoms, 36 k-points, spin-polarised): 19 s on 4 vCPUs (AMD EPYC).", "UppASD, classical Heisenberg Monte Carlo temperature scan with the model's ground state (4 spins and 32 couplings per cell, supercells of some thousands of spins): 26 s on 16 vCPUs (Intel Xeon).", "Together these used 95 vCPU-minutes."]}}